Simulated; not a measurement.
{"material": "amorphous SiO₂/largely crystalline HfO₂ with an oxide layer of 75% Y and 25% Rb", "family": "dipole layers between amorphous silica and largely crystalline hafnia", "design": {"dopant": "Y", "codopant": "Rb", "share": 25}, "added_cations_1e14_per_cm2": {"Rb": 1.81, "Y": 5.44}, "method": "Learned potentials made this structure. NEP89 quenched the two films, and PET-MAD relaxed them, and then, with every mass set to 25 u, melted the middle of the stack at 5000 K, held it at 3200 K for 4.5 ps, cooled it to 1400 K in 9 ps and then to 100 K, and relaxed it. r²SCAN at 500 eV (PAW, Γ point, dipole correction) then relaxed it for up to 12 steps, towards 0.12 eV/Å. Atoms tagged 0 stayed where the potentials put them, and those tagged 2 moved as one body. The undoped stacks' and crystalline oxides' values were calculated beforehand in the DFT code, with the same PAW files. A threshold shift is the vacuum step of a blank, which is the same stack with a layer of HfO₂, less this stack's.", "check_against_measurements": "This method missed its check: for six elements, differences between mean shifts were 0.32 V off, where 0.25 was allowed and predicting no change gives 0.44. That supports a large change's direction, and not its size. The other quantities are unchecked. No measured shift was compared for Rb. Measured with Y alone, in other stacks: −0.14 V for 0.1 nm of its oxide, and −0.22 V for 0.7 nm (Zheng et al., IEEE Transactions on Electron Devices, 2022).", "limits": "There is no silicon channel, gate metal or fixed charge, and the layer was put at the interface by hand. The potentials have no explicit long-range electrostatics. PET-MAD's energies favour large dipoles more than r²SCAN's do, so it probably exaggerates differences between layers. The slab's free faces can set its gap. The melt's height is fixed by an assumed volume for each oxide, which the added thickness mostly repeats.", "note": "This is one small glass. Its step scatters from glass to glass by 0.6 to 1.2 V, depending on the layer, so only the mean of many is a prediction. A state's shares are as the DFT code divides it among the atoms, and another division would give other shares.", "zero_of_the_shifts": "The blank only adds HfO₂ to HfO₂, which should shift nothing, yet its vacuum step lies 0.26 ± 0.05 V from that of the stack with no layer, for an unknown cause. So the zero of these shifts is unsure by about that much, and those from the blank were mostly more negative than the measured ones.", "threshold_shift_of_all_cells_V": {"mean": -1.014, "standard_error": 0.09, "cells": 125, "mean_from_the_stack_with_no_layer": -0.749}, "r2SCAN": {"vacuum_step_hafnia_less_silica_eV": -0.432, "slab_gap_eV": 3.894, "highest_filled_state_shares": {"O": 0.94, "Si": 0.0, "Hf": 0.05, "Y": 0.01, "Rb": 0.0}, "lowest_empty_state_shares": {"O": 0.65, "Si": 0.12, "Hf": 0.05, "Y": 0.13, "Rb": 0.06}, "threshold_shift_V": -1.567, "largest_force_left_eV_per_angstrom": 0.275, "dopants": {"Rb": {"effective_coordination_number": 5.46, "oxygen_bond_angstrom": 2.973, "share_of_its_oxygens_on_Si": 0.69, "share_of_its_oxygens_on_Hf": 0.31}, "Y": {"effective_coordination_number": 5.46, "oxygen_bond_angstrom": 2.273, "share_of_its_oxygens_on_Si": 0.21, "share_of_its_oxygens_on_Hf": 0.79}}, "Si_O_Si_bridges": 45, "oxygens_on_one_Si": 6, "O_O_bonds": 0}, "HSE06_on_that_structure": {"vacuum_step_hafnia_less_silica_eV": -0.529, "slab_gap_eV": 4.844}, "structure_from_the_learned_potentials": {"cell_angstrom": [10.5, 10.5, 29.0], "elements": "O O O O Si O O Si O O O Si O O Si O O Si O O O O O O O O O O Si O Si O Si O O Si O Si O O O O Si O Si O O Si O O Si Si Si O O Si O O O O O Si Si O Si Si O Si Si Si O O O O O O O O O O O Hf Hf O Hf Hf O O O O O O O O O O O O O Hf O Hf O Hf O O O Hf O O O O Hf O O O O O Hf O Hf O Hf Hf Hf Hf Hf Hf Hf Hf O O O Hf Hf O O Hf O O O Hf O Hf O Y O O Y Rb O O O O Y Rb O O Y Y Y O", "tags": "101111010100111100110011010010011000100010010101010101110000000101001001112111112221212111222121222222121211122211112212112111112122122222221112111111111111111111", "positions_angstrom": [[1.157, 1.807, 9.857], [8.316, 8.392, 5.27], [4.279, 6.208, 12.101], [0.352, 0.871, 12.261], [1.236, 2.004, 11.476], [8.804, 5.06, 12.048], [6.318, 6.711, 5.091], [4.431, 2.132, 11.62], [1.421, 1.264, 5.345], [6.287, 9.773, 10.354], [6.534, 1.057, 5.77], [5.37, 5.598, 5.783], [3.832, 9.58, 9.92], [4.241, 5.278, 9.553], [7.653, 9.175, 11.014], [0.496, 3.439, 11.822], [9.181, 1.003, 5.412], [1.27, 0.757, 8.642], [4.251, 0.459, 15.305], [8.636, 2.324, 11.893], [0.269, 9.429, 5.546], [5.67, 9.144, 5.578], [7.675, 7.666, 11.687], [3.015, 7.458, 8.718], [2.613, 5.385, 7.386], [4.82, 3.691, 11.538], [7.86, 4.992, 7.948], [8.038, 2.604, 7.128], [4.969, 5.235, 11.049], [3.978, 0.631, 5.546], [2.709, 4.539, 6.002], [9.014, 6.24, 9.827], [2.52, 8.677, 9.734], [3.137, 3.019, 6.299], [5.168, 0.045, 7.844], [8.206, 8.943, 8.17], [1.362, 9.713, 9.208], [0.126, 0.5, 5.929], [1.202, 4.577, 5.41], [2.591, 0.856, 7.715], [2.788, 2.066, 11.907], [9.595, 8.329, 7.592], [6.825, 8.054, 5.853], [6.555, 5.511, 10.771], [2.78, 1.459, 6.214], [4.83, 1.444, 10.192], [8.992, 4.563, 5.608], [7.981, 6.175, 11.115], [10.44, 6.802, 5.618], [3.541, 10.077, 12.983], [10.389, 5.257, 6.09], [9.191, 0.95, 12.612], [3.793, 6.082, 8.227], [8.406, 10.209, 11.96], [9.43, 3.719, 9.811], [4.847, 0.148, 13.795], [3.939, 5.173, 5.114], [8.042, 10.459, 7.605], [7.034, 8.044, 7.482], [0.086, 0.824, 7.541], [4.993, 6.322, 7.184], [9.786, 8.22, 5.976], [7.77, 4.099, 6.598], [8.553, 8.965, 9.709], [9.235, 4.966, 8.817], [5.071, 10.481, 9.5], [6.305, 4.276, 5.94], [5.329, 0.082, 6.22], [9.402, 3.656, 11.451], [7.97, 1.132, 6.493], [10.423, 5.112, 7.725], [8.933, 1.002, 14.152], [4.607, 3.477, 20.259], [9.949, 3.432, 20.261], [5.76, 7.003, 23.854], [2.005, 6.906, 19.577], [4.626, 0.023, 20.316], [4.457, 5.224, 18.248], [4.819, 9.139, 18.185], [1.829, 8.547, 14.541], [8.522, 1.751, 22.092], [1.802, 8.748, 23.481], [4.389, 10.5, 22.381], [10.309, 5.156, 18.19], [9.636, 3.502, 22.381], [6.105, 8.665, 19.759], [5.801, 5.246, 21.898], [2.54, 3.952, 16.731], [9.978, 6.913, 16.128], [9.99, 7.004, 20.246], [8.202, 6.998, 23.907], [2.95, 10.499, 23.905], [3.274, 5.25, 22.093], [7.191, 6.969, 19.956], [0.509, 7.001, 23.853], [9.867, 1.576, 18.183], [5.76, 3.499, 23.856], [0.552, 8.748, 21.896], [2.95, 3.499, 23.909], [1.802, 5.249, 23.481], [8.201, 10.499, 23.905], [7.054, 8.748, 23.482], [4.71, 1.714, 18.224], [1.803, 1.747, 23.481], [1.931, 3.623, 19.739], [0.551, 5.25, 21.894], [9.905, 10.49, 20.23], [0.905, 8.64, 19.783], [10.135, 8.766, 18.196], [3.273, 1.75, 22.092], [8.524, 8.748, 22.092], [8.522, 5.25, 22.091], [3.702, 7.186, 17.845], [4.688, 7.142, 20.014], [9.358, 3.473, 16.235], [0.928, 2.219, 14.96], [8.201, 3.501, 23.908], [5.8, 1.741, 21.899], [3.368, 3.358, 18.36], [0.55, 1.74, 21.897], [6.011, 5.277, 19.627], [7.154, 0.153, 19.672], [7.053, 1.747, 23.483], [8.707, 10.299, 18.42], [3.356, 0.052, 18.707], [0.841, 5.313, 19.883], [0.708, 1.702, 19.757], [9.788, 1.525, 15.874], [4.388, 3.5, 22.385], [5.901, 1.788, 19.864], [2.95, 6.999, 23.906], [5.801, 8.747, 21.898], [1.931, 10.412, 20.127], [9.639, 0.0, 22.38], [7.053, 5.249, 23.483], [3.273, 8.749, 22.091], [0.51, 3.501, 23.85], [4.388, 7.001, 22.382], [5.76, 0.0, 23.854], [0.509, 10.5, 23.853], [7.299, 5.256, 18.011], [0.893, 8.267, 16.325], [7.072, 3.358, 19.716], [9.639, 7.0, 22.379], [5.204, 1.509, 12.905], [6.026, 9.379, 16.248], [2.135, 6.659, 16.686], [2.084, 8.04, 11.136], [8.736, 6.908, 18.22], [5.4, 4.778, 15.532], [2.269, 8.938, 17.964], [7.406, 8.684, 17.996], [2.142, 1.602, 18.252], [7.986, 0.491, 16.712], [8.74, 3.577, 18.331], [1.497, 5.541, 10.389], [0.463, 10.298, 16.035], [4.916, 7.455, 16.296], [3.207, 7.982, 12.969], [0.675, 4.826, 16.154], [2.032, 0.417, 14.642], [5.984, 9.548, 14.013]]}, "structure_after_r2SCAN": {"cell_angstrom": [10.5, 10.5, 29.0], "elements": "O O O O Si O O Si O O O Si O O Si O O Si O O O O O O O O O O Si O Si O Si O O Si O Si O O O O Si O Si O O Si O O Si Si Si O O Si O O O O O Si Si O Si Si O Si Si Si O O O O O O O O O O O Hf Hf O Hf Hf O O O O O O O O O O O O O Hf O Hf O Hf O O O Hf O O O O Hf O O O O O Hf O Hf O Hf Hf Hf Hf Hf Hf Hf Hf O O O Hf Hf O O Hf O O O Hf O Hf O Y O O Y Rb O O O O Y Rb O O Y Y Y O", "tags": "101111010100111100110011010010011000100010010101010101110000000101001001112111112221212111222121222222121211122211112212112111112122122222221112111111111111111111", "positions_angstrom": [[1.124, 1.827, 9.824], [8.316, 8.392, 5.27], [4.324, 6.191, 12.03], [0.222, 0.812, 12.107], [1.175, 1.963, 11.458], [8.704, 4.957, 12.01], [6.318, 6.711, 5.091], [4.375, 2.121, 11.57], [1.421, 1.264, 5.345], [6.262, 9.736, 10.303], [6.534, 1.057, 5.77], [5.37, 5.598, 5.783], [3.817, 9.594, 9.938], [4.212, 5.212, 9.517], [7.578, 9.074, 10.986], [0.391, 3.374, 11.851], [9.181, 1.003, 5.412], [1.27, 0.757, 8.642], [4.429, 0.271, 15.296], [8.525, 2.228, 11.66], [0.269, 9.429, 5.546], [5.67, 9.144, 5.578], [7.579, 7.573, 11.666], [3.034, 7.459, 8.729], [2.613, 5.385, 7.386], [4.839, 3.659, 11.536], [7.86, 4.992, 7.948], [8.038, 2.604, 7.128], [4.969, 5.184, 10.993], [3.978, 0.631, 5.546], [2.709, 4.539, 6.002], [9.019, 6.219, 9.842], [2.517, 8.667, 9.766], [3.137, 3.019, 6.299], [5.168, 0.045, 7.844], [8.206, 8.943, 8.17], [1.37, 9.712, 9.213], [0.126, 0.5, 5.929], [1.202, 4.577, 5.41], [2.591, 0.856, 7.715], [2.739, 2.142, 11.807], [9.595, 8.329, 7.592], [6.825, 8.054, 5.853], [6.543, 5.433, 10.642], [2.78, 1.459, 6.214], [4.81, 1.448, 10.146], [8.992, 4.563, 5.608], [7.935, 6.103, 11.076], [10.44, 6.802, 5.618], [3.185, 10.268, 13.061], [10.389, 5.257, 6.09], [9.088, 0.895, 12.44], [3.793, 6.082, 8.227], [8.343, 10.075, 11.936], [9.443, 3.696, 9.757], [4.661, 0.081, 13.674], [3.939, 5.173, 5.114], [8.042, 10.459, 7.605], [7.034, 8.044, 7.482], [0.086, 0.824, 7.541], [4.993, 6.322, 7.184], [9.786, 8.22, 5.976], [7.77, 4.099, 6.598], [8.515, 8.877, 9.706], [9.235, 4.966, 8.817], [5.051, 10.477, 9.486], [6.305, 4.276, 5.94], [5.329, 0.082, 6.22], [9.327, 3.577, 11.379], [7.97, 1.132, 6.493], [10.423, 5.112, 7.725], [8.672, 1.03, 13.938], [4.596, 3.08, 19.923], [9.984, 3.024, 19.96], [5.78, 6.591, 23.536], [2.016, 6.516, 19.246], [4.651, -0.398, 20.004], [4.437, 4.837, 17.909], [4.804, 8.716, 17.868], [1.981, 8.36, 14.524], [8.542, 1.339, 21.774], [1.822, 8.336, 23.163], [4.409, 10.087, 22.063], [10.305, 4.769, 17.902], [9.656, 3.089, 22.063], [6.102, 8.252, 19.455], [5.82, 4.834, 21.58], [2.571, 3.529, 16.377], [9.928, 6.5, 15.79], [10.014, 6.588, 19.932], [8.222, 6.585, 23.589], [2.97, 10.087, 23.587], [3.293, 4.838, 21.775], [7.197, 6.575, 19.653], [0.529, 6.589, 23.535], [9.808, 1.205, 17.9], [5.78, 3.087, 23.538], [0.572, 8.335, 21.578], [2.97, 3.087, 23.591], [1.822, 4.837, 23.163], [8.221, 10.086, 23.587], [7.074, 8.336, 23.164], [4.702, 1.296, 17.941], [1.822, 1.335, 23.163], [1.923, 3.19, 19.343], [0.57, 4.838, 21.576], [9.917, 10.064, 19.889], [0.898, 8.244, 19.485], [10.116, 8.324, 17.906], [3.293, 1.338, 21.774], [8.544, 8.336, 21.774], [8.542, 4.838, 21.773], [3.664, 6.77, 17.481], [4.694, 6.725, 19.7], [9.214, 3.157, 16.008], [0.809, 1.942, 14.863], [8.221, 3.088, 23.59], [5.82, 1.329, 21.581], [3.386, 2.945, 18.002], [0.57, 1.328, 21.579], [5.971, 4.886, 19.332], [7.163, -0.264, 19.369], [7.073, 1.335, 23.165], [8.691, 9.881, 18.101], [3.371, -0.358, 18.419], [0.865, 4.918, 19.571], [0.711, 1.297, 19.422], [9.595, 1.218, 15.649], [4.407, 3.088, 22.067], [5.914, 1.381, 19.559], [2.97, 6.586, 23.588], [5.821, 8.335, 21.58], [1.942, 10.034, 19.817], [9.659, -0.412, 22.062], [7.073, 4.837, 23.165], [3.293, 8.337, 21.773], [0.53, 3.089, 23.532], [4.408, 6.589, 22.064], [5.78, -0.412, 23.536], [0.529, 10.087, 23.535], [7.254, 4.859, 17.728], [0.81, 7.872, 16.067], [7.06, 2.966, 19.463], [9.658, 6.588, 22.061], [5.141, 1.413, 12.827], [5.963, 9.03, 15.967], [2.051, 6.238, 16.426], [2.15, 8.028, 11.173], [8.721, 6.492, 17.912], [5.789, 4.481, 15.23], [2.245, 8.569, 17.635], [7.39, 8.276, 17.653], [2.122, 1.134, 17.822], [7.848, 0.143, 16.459], [8.717, 3.211, 18.116], [1.531, 5.536, 10.555], [0.187, 9.918, 15.809], [4.828, 7.114, 15.895], [3.433, 8.028, 12.981], [0.652, 4.37, 15.864], [2.052, 0.224, 14.987], [5.498, 9.191, 13.584]]}, "run_times": ["melt and quench of 2 cells with the learned potential PET-MAD, 64 runs (162 atoms): 2,376 to 4,956 s each on 4 vCPUs (AMD EPYC, Intel Xeon).", "r²SCAN relaxation, 126 runs (162 atoms): 130 to 880 s each on 16 vCPUs (AMD EPYC, Intel Xeon).", "HSE06 single point, 4 runs (162 atoms): 788 to 1,684 s each on 16 vCPUs (Intel Xeon)."]}